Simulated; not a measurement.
{"formula": "RhSb2", "space_group": "P2_1/c", "property": "point defect", "of": {"defect": "Rh vacancy"}, "method": {"name": "r²SCAN supercell at one k-point, searched from several starting structures in PBEsol, corrected for its size, and set against HSE06's band edges", "program": "VASP 6.6.1, with our DFT code for the band edges and the permittivity, and pydefect 0.10.1 for the correction", "known_error": "This sort of defect wasn't checked systematically, but donors' levels deeper than 0.1 eV were 0.4 eV from measured ones on average, and anion vacancies' 0.6 eV; formation energies were 0.5 eV off for Schottky and Frenkel pairs, nearly all in halides, and a like calculation of neutral oxygen vacancies was 0.8 eV off; those tests had no host whose gap r²SCAN closes."}, "notes": ["Charges from +3 to −3 were calculated, in a supercell of 48 atoms whose images lie 9.7 Å apart. There, at one mean-value k-point, away from Γ, VASP relaxed 13 defect structures with PBEsol, and then, with r²SCAN, the best at each charge that the defect held. A relaxation stops, often at its first step in the second functional, once it is predicted to gain under 4 meV more in the first or 8 meV in the second, and that gain is counted. One that runs out of steps may have up to 50 meV left. The size correction (after Kumagai and Oba) uses a static permittivity of 32 to 35 by axis, from our DFT code's perturbation theory with r²SCAN. That functional gives this crystal a direct gap of only 0.18 eV, so the permittivity is a rough one, from a coarse k-mesh that avoids the points of high symmetry.", "This method can miss carriers that trap themselves on low-spin Co in its oxides, so it may miss one on Rh here, and a shallow level may in truth be deep.", "Two or more of the vacancy's holes can bond the anions around it in many ways, and the search began from few of those. In our tests on cations' vacancies a wider one lowered some states by over 1 eV, and changed the stable charges of 25 of 38, mostly by adding a positive one low in the gap. So at the charges that hold that many holes the energy may be too high, and a stable charge or a level may be missing or wrong."], "caution": "The crystal's structure or ground state is in some doubt; see the notes after the results.", "structure": {"cell": {"a": 6.661, "b": 6.606, "c": 6.738, "beta": 116.21}, "sites": [["Rh", "4e", 0.2288, -0.0001, 0.2133], ["Sb", "4e", 0.1552, 0.1378, 0.8252], ["Sb", "4e", 0.349, 0.6357, 0.1274]], "relaxed_in": "r²SCAN", "starting_structure": "a measured one from the Crystallography Open Database"}, "values": {"host_band_gap_eV": 0.12, "stable_charges": [0, -1], "further_charges_may_be_stable": true, "transition_levels": [{"charges": "0/-1", "above_valence_band_eV": 0.0, "below_conduction_band_eV": 0.11, "kind": "shallow acceptor"}], "formation_energy_with_fermi_level_at_valence_band_top_eV": {"0": 2.53, "-1": 2.53, "-2": 2.78}, "formation_energy_with_fermi_level_in_mid_gap_eV": 2.47, "growth_for_these_energies": {"favours_the_defect": "most", "chemical_potentials_from_elements_at_0_K_eV": {"Rh": -1.0}, "in_equilibrium_with": ["solid RhSb₃ from the Materials Project"]}, "opposite_growth": {"chemical_potentials_from_elements_at_0_K_eV": {"Rh": -0.58}, "in_equilibrium_with": ["solid RhSb from the Materials Project"], "adds_to_formation_energy_eV": 0.42}}, "ground_state": {"method": "r²SCAN", "program": "our DFT code", "energy_above_hull_meV_per_atom": 0, "magnetic_order": "none"}, "notes_on_the_results": {"notes": ["Aligned by the mean electrostatic potential, HSE06's valence-band top lies 0.16 eV below r²SCAN's, and its conduction-band bottom 0.11 eV below r²SCAN's, whose gap is 0.07 eV with the supercell's settings. Spin–orbit coupling is left out, and may narrow that gap by up to a few tenths of an eV. Unless it is said below, a deep level stays put while those edges move, so its depth changes by that edge's shift.", "The level (0/−1) is shallow: no deeper state of its hole was found by a search that began in PBEsol, and a hydrogen-like model with a calculated band mass of 0.3 free-electron masses binds it by under 0.01 eV.", "At a charge of −1, its 6 nearest Sb (at first 2.60 to 2.69 Å away) move by up to 0.3 Å inwards, and its nearest Rh (at first 3.13 Å away) moves about 0.05 Å inwards.", "At a charge of −2, where it isn't stable, the last carriers may be the band's own, which only so small a cell holds near the defect. The level (0/−1) lies so near the conduction-band bottom that the charge −1 may not be stable. With so narrow a gap in r²SCAN the bands are far from parabolic, so the band mass is rough, and so is a shallow level's depth.", "The remaining notes are on the crystal's structure and ground state.", "In r²SCAN, a gap as narrow as this crystal's is often half the real one, or less."]}, "run_times": {"this_property": ["Our DFT code, r²SCAN single point, 2 runs (12 atoms): 11 s (32 k-points) and 26 s (144 k-points) on 4 vCPUs (AMD EPYC).", "Our DFT code, r²SCAN single point with band energies, 2 runs (12 atoms, 96 k-points): 9 s (bands at 56 k-points) and 18 s (bands at 155 k-points) on 16 vCPUs (AMD EPYC).", "Our DFT code, r²SCAN single point with band energies, 3 runs (12 atoms): from 13 s (72 k-points, bands at 4 k-points) to 20 s (96 k-points, bands at 20 k-points) on 4 vCPUs (AMD EPYC), summing to 51 s.", "Our DFT code, HSE06 single point with band energies, 3 runs (12 atoms, 64 k-points): from 4.1 min (bands at 5 k-points) to 5.5 min (bands at 7 k-points) on 16 vCPUs (AMD EPYC), summing to 14 min.", "Our DFT code, r²SCAN DFPT permittivity and Born charges with their ground state (12 atoms, 36 k-points): 4.1 min on 16 vCPUs (AMD EPYC).", "Our DFT code, r²SCAN DFPT Γ-point phonons with their ground state (12 atoms, 36 k-points): 15 min on 16 vCPUs (AMD EPYC).", "pydefect, finite-size charge corrections, 13 runs: 2 to 3 s each on 4 vCPUs, summing to 33 s.", "Its runs, timed or not, include those on the perfect crystal, and any on an element, but not those behind its hull of competing phases."]}}